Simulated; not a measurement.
{"formula": "ScGaMoO6", "space_group": "P4_2nm", "property": "second-order optical susceptibility", "method": {"name": "r²SCAN perturbation theory to third order, for the electrons at low frequency with the ions held", "program": "The DFT code, with our own scripts for the figures over directions", "known_error": "In our tests on 17 crystals with gaps over 1.5 eV in r²SCAN, a main entry was typically 15% from the one measured with infrared light and at worst 3 times it, in NaNO₂, and small entries were far rougher."}, "notes": ["The response has local fields but no excitons, and keeps r²SCAN's own gap, which is about 1.9 eV on its k-mesh, though a mesh can miss the band edges.", "d is half of χ⁽²⁾, in Voigt's notation with x, y and z along a, b and c. Symmetry, and Kleinman's at low frequency, gives the entries that aren't listed, and all change sign in the inverted crystal.", "A powder's d is Kurtz and Perry's root mean square over orientations, which ignores phase matching. The largest d is a size, without its sign.", "Miller's ratio is the powder's d over the cube of the mean linear susceptibility.", "The remaining notes are on the crystal's structure and ground state.", "The gap in r²SCAN is typically 20 to 30% too narrow, by our tests."], "structure": {"cell": {"a": 4.673, "c": 9.076}, "sites": [["Sc", "2a", 0, 0, 0], ["Ga", "2a", 0, 0, 0.3288], ["Mo", "2a", 0, 0, 0.6659], ["O", "4c", 0.1852, 0.1852, 0.4994], ["O", "4c", 0.1992, 0.1992, 0.8124], ["O", "4c", 0.2069, 0.2069, 0.1706]], "relaxed_in": "r²SCAN", "starting_structure": "a calculated one from the Alexandria database"}, "values": {"powder_d_pm_per_V": 6.89, "largest_d_with_pump_and_harmonic_polarised_alike_pm_per_V": 8.55, "light_polarised_for_that_d": "at θ = 36° from z, at any φ", "d_pm_per_V": {"d33": -7.93, "d31": -5.19}, "refractive_indices_for_light_polarised": {"across c": 2.357, "along c": 2.435}, "miller_ratio_pm_per_V": 0.067}, "ground_state": {"method": "r²SCAN", "program": "dft", "energy_above_hull_meV_per_atom": 87, "magnetic_order": "none"}, "run_times": {"this_property": ["r²SCAN DFPT Raman tensors and χ⁽²⁾ with their ground state (18 atoms, 75 k-points, further k-points of its own for the field's response): 69 s on 16 vCPUs (Intel Xeon)."]}}